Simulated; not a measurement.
{"formula": "ScFe4Al", "space_group": "F-43m", "property": "surface energy and work function", "of": {"face": "(1 1 1)", "terminations": ["Sc, with 3 Fe at 1.50 Å beneath it as cut", "Fe, with Al at 0.50 Å beneath it as cut"]}, "method": {"name": "r²SCAN on a slab", "program": "dft", "known_error": "In our r²SCAN tests on four faces of Fe and Ni, work functions were 0.25 to 1.0 eV too low, and Fe's mean surface energy matched measurement; other magnets' are untested."}, "notes": ["The slab was started in the crystal's magnetic order, and no other was tried at the face.", "The surface stress is rough: in our test on one face of a metal, it went from 0.8 to 1.9 N/m with the mesh and the thickness.", "The moments are sizes, for each element's outermost atoms, however deep those lie. Each is within a sphere whose radius is about 0.4 of its atom's shortest bond, so a change in that bond at the face changes the value by that alone.", "The cut breaks 29.0 Sc–Fe (2.86 Å), 14.5 Fe–Al (2.86 Å), 14.5 Fe–Fe (2.44 Å) and 14.5 Sc–Al (2.99 Å) bonds per nm², for the two new faces together.", "The slab's two sides differ, so its energy and stress are their means, and any pair of numbers is in the order of the terminations.", "The slab is bare and stoichiometric. A learned potential (PET-OMat) chose its cut and starting positions, from which r²SCAN relaxed it, with its middle held. A reconstruction may have been missed, and no other thickness was tried.", "The remaining notes are on the crystal's structure and ground state.", "r²SCAN puts the magnetic metals Cr, Fe and Co too low in energy beside many of their compounds, so one that has been made can seem unstable, most of all where that element is among its competing phases.", "r²SCAN can give a metal moments that are too large, or that the real one lacks, and can choose the wrong order."], "values": {"mean_surface_energy_J_per_m2": 2.03, "work_function_eV": [2.47, 3.72], "mean_tensile_surface_stress_averaged_over_directions_N_per_m": 1.9, "outer_atoms_move_out_from_slab_middle_A": [{"Sc": -0.12}, {"Fe": -0.03}], "moment_within_spheres_of_topmost_atoms_μB": [{"Sc": 0.56, "Fe": 2.6}, {"Sc": 0.49, "Fe": 2.94}], "their_moment_within_spheres_in_the_crystal_μB": [{"Sc": 0.46, "Fe": 2.46}, {"Sc": 0.46, "Fe": 2.46}]}, "structure": {"cell": {"a": 6.909}, "sites": [["Sc", "4a", 0, 0, 0], ["Fe", "16e", 0.6251, 0.6251, 0.6251], ["Al", "4c", 0.25, 0.25, 0.25]], "relaxed_in": "r²SCAN", "starting_structure": "a calculated one from the Alexandria database", "slab": {"atoms": 18, "thickness_A": 12.0, "surface_cell": {"a": 4.89, "b": 4.89, "gamma": 120.0}}}, "ground_state": {"method": "r²SCAN", "program": "dft", "energy_above_hull_meV_per_atom": 68, "magnetic_order": "ferromagnetic"}, "notes_on_the_results": {"notes": ["Another cut of this face gives 2.05 J/m², as the mean of its two sides."]}, "run_times": {"this_property": ["The learned potential PET-OMat, first guess at the structure, which DFT may not use (6 atoms): 11 s on 4 vCPUs (AMD EPYC).", "The learned potential PET-OMat, screening and relaxations of candidate slabs, 4 runs (at most 96 atoms): from 26 s (1 face) to 3.3 min (7 faces) on 16 vCPUs, summing to 4.7 min.", "r²SCAN relaxation in a fixed cell, 7 runs (spin-polarised, cell with vacuum): from 34 s (18 atoms, 64 k-points, 4 steps) to 6.1 min (60 atoms, 24 k-points, 5 steps) on 16 vCPUs (Intel Xeon), summing to 24 min.", "r²SCAN single point, 12 runs (spin-polarised): from 51 s (18 atoms, 144 k-points, cell with vacuum) to 8.4 min (60 atoms, 48 k-points, cell with vacuum) on 16 vCPUs (Intel Xeon), summing to 35 min.", "r²SCAN single point, 2 runs (6 atoms, spin-polarised): 3.8 min (2,448 k-points) and 4.2 min (2,736 k-points) on 4 vCPUs (Intel Xeon).", "Together these used 17 vCPU-hours.", "These runs were for 7 cuts of its faces together."]}}